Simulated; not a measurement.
{"formula": "Mg2PSe", "space_group": "R3m", "property": "lattice thermal conductivity", "of": {"temperature_K": 600}, "method": {"name": "the phonons' Boltzmann equation with three-phonon, four-phonon and isotope scattering, and wave-like tunnelling between branches, on forces from r²SCAN", "program": "The DFT code, phono3py 4.13 and FourPhonon 1.3, with our own scripts for the force constants", "known_error": "In our tests near 300 K, some in PBEsol, crystals that were too anharmonic for this method or had imaginary modes came out at 0.3 to 4 times the measured value."}, "notes": ["The crystal is taken as perfectly ordered, and any mixing of its elements on one kind of site, as in a solid solution, would usually lower the conductivity, and greatly if their masses differ widely.", "An element's sites are numbered in the order in which the structure lists them.", "Wavevectors q are in the reciprocal axes of the conventional cell."], "caution": "Some of these results are doubtful; see the notes after them.", "values": {"conductivity_W_per_m_K": null}, "structure": {"cell": {"a": 3.98, "c": 34.365}, "sites": [["Mg", "3a", 0, 0, 0], ["Mg", "3a", 0, 0, 0.0933], ["Mg", "3a", 0, 0, 0.2423], ["Mg", "3a", 0, 0, 0.501], ["P", "3a", 0, 0, 0.8], ["P", "3a", 0, 0, 0.8686], ["Se", "3a", 0, 0, 0.3796], ["Se", "3a", 0, 0, 0.6218]], "relaxed_in": "r²SCAN", "starting_structure": "a calculated one from the Alexandria database"}, "ground_state": {"method": "r²SCAN", "program": "dft", "energy_above_hull_meV_per_atom": 93, "magnetic_order": "none"}, "notes_on_the_results": {"notes": ["The conductivity isn't settled, since in displacements as large as thermal motion's at 600 K the cubic forces are 30.1% of the harmonic ones, and we trust force constants of the lattice at rest only up to 30%. The fitted force constants give no imaginary phonon.", "Its phonons' widths are on average 9.6% of their frequencies, where we trust this perturbation theory only up to 8%. The solution itself came to 1.41 W/(m K), as a mean over directions. That and the figures below may be far off, and count as no values. In our tests, crystals that were too anharmonic mostly came out at 0.4 to 0.9 times their measured conductivities, but CuI at 4 times. The force constants were fitted to the forces in 170 randomly displaced supercells, with Born charges found by perturbation theory with r²SCAN.", "By direction, the solution came to 1.51 W/(m K) in the plane of a and b, and 1.21 along c.", "The heat capacity is 2.06 MJ/(m³ K). In displacements as large as classical thermal motion's, the cubic forces are 30% of the harmonic ones. The strongest bonds set that figure, which says little of a loosely held atom. Over all the modes, most of which carry little heat, the phonons' widths are on average 9.6% of their frequencies. Four-phonon collisions make 16% of the scattering of those that carry the heat.", "Half of the heat is carried by phonons below 84 cm⁻¹, and nine tenths below 190, in a spectrum that reaches 394. Half is carried by free paths of over 2.4 nm, in modes that hold 3.0% of the heat capacity. Half is carried by phonons that are faster than 2.5 km/s, and half by those that live longer than 1.2 ps. These medians follow whichever modes still carry the heat, so more scattering can raise them.", "By frequency, in steps of 50 cm⁻¹ from zero, the shares of the heat are 31, 30, 26, 5, 4 and 3%, with 2% above 300. By branch, counted from the lowest at each wavevector, the first 6 carry 14, 21, 22, 8, 9 and 3%, and the other 18 together 24%.", "These are the 8 modes with the largest shares of the heat on this mesh of 1,521 wavevectors, each with its number of equivalent wavevectors, its frequency, speed and lifetime, and their joint share: branch 3 at q = (0, 0, 1/3), ×2, 21 cm⁻¹, 6.5 km/s, 50 ps, 6.0%; branch 3 at q = (1/13, 0, 0), ×6, 44 cm⁻¹, 5.3 km/s, 3.5 ps, 2.4%; branch 2 at q = (1/13, 0, 0), ×6, 25 cm⁻¹, 3.2 km/s, 7.8 ps, 1.9%; branch 3 at q = (0, 0, 2/3), ×2, 42 cm⁻¹, 6.3 km/s, 13 ps, 1.7%; branch 3 at q = (1/13, 0, 1/3), ×6, 46 cm⁻¹, 5.2 km/s, 3.0 ps, 1.6%; branch 1 at q = (0, 1/13, 1/3), ×6, 27 cm⁻¹, 3.2 km/s, 7.4 ps, 1.5%; branch 2 at q = (0, 1/13, 1/3), ×6, 28 cm⁻¹, 3.9 km/s, 4.8 ps, 1.5%; branch 2 at q = (0, 1/13, 2/3), ×6, 38 cm⁻¹, 3.4 km/s, 8.0 ps, 1.4%. The modes nearest Γ also stand for the longer waves that the mesh misses, so their shares, and those of the lowest frequencies, depend on the mesh. The four-phonon rates are sampled at random, so the lifetime and share of a mode that is scattered mostly that way can be far off.", "It would be 15% higher without four-phonon scattering, the same with one isotope of each element, and 1% higher by relaxation times. Tunnelling between modes gives 34% of it, or 0.47 W/(m K), which is left out of the shares of the heat above. Our own correction for the longest sound waves, which phono3py's mesh samples poorly, gives 2% of the conductivity. In grains of 100 nm, whose walls scatter every phonon, it is 1.31 W/(m K), or 93% as much. That includes 0.47 W/(m K) of tunnelling, which was calculated again with the walls' scattering added to the modes' widths. Of the heat in those grains, tunnelling aside, half is carried below 92 cm⁻¹ and nine tenths below 202, and the lowest three branches carry 52%. With tunnelling, the conductivity within such a grain is 1.45 W/(m K) along a, 1.45 along b and 1.03 along c. Tunnelling isn't calculated again for the mean values without four-phonon scattering and with one isotope of each element, but is held at 0.47 W/(m K).", "By the fitted force constants, the lowest optical mode at Γ is 70 cm⁻¹, moving the atoms mostly perpendicular to c, with 45% of its kinetic energy on Se (45% on Se2), 30% on Mg (14% on Mg2) and 25% on P (20% on P1); and the lowest mode of the waves that double the cell, at q = (0, 0, 3/2), is 38 cm⁻¹, moving the atoms mostly perpendicular to c, with 51% of its kinetic energy on Se (46% on Se2), 31% on Mg (11% on Mg3) and 19% on P (12% on P2). Under 40 cm⁻¹ the fit can be off by tens of cm⁻¹, and can hide a weak instability. A mode can be low because its atoms are heavy, so these shares needn't show which atom is held most loosely.", "At 600 K its phonons are strongly damped. Heat then also shifts their frequencies, which is left out, and can change the value by a third or more.", "A separate calculation of its harmonic spectrum, by frozen waves, found no imaginary mode at its own wavevectors.", "The remaining notes are on the crystal's structure and ground state.", "At its size, the gap in r²SCAN is typically 20 to 40% too narrow, by our tests, and can be under half the real one."]}, "run_times": {"this_property": ["Drawing of randomly displaced supercells: 1 s on 4 vCPUs (AMD EPYC).", "r²SCAN single point, 130 runs: from 11 s (24 atoms, 16 k-points) to 36 s (40 atoms, 8 k-points) on 4 vCPUs, summing to 47 min.", "r²SCAN single point, 44 runs: from 8 s (24 atoms, 32 k-points) to 22 s (40 atoms, 24 k-points) on 16 vCPUs, summing to 8.2 min.", "r²SCAN DFPT permittivity and Born charges with their ground state (8 atoms, 169 k-points, 512-point k-mesh for the density and further k-points of its own for the field's response): 38 s on 16 vCPUs (AMD EPYC).", "phono3py and FourPhonon, phonon Boltzmann transport with three-phonon scattering and randomly sampled four-phonon processes, after a fit of force constants to given forces (8 atoms, 1,521 three-phonon q-points): 3.6 min on 16 vCPUs (AMD EPYC).", "Together these used 6.4 vCPU-hours."]}}